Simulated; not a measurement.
{"formula": "YAl3N4", "space_group": "Cm", "property": "a dopant's or impurity's charge states, levels and formation energy", "of": {"defect": "Sb on Y's site"}, "series": ["Guests on Y's site in YAl3N4 (Cm)", "Sb on Y's site in different crystals"], "results": {"r²SCAN": {"method": {"name": "r²SCAN supercell at one k-point, searched from several starting structures in PBEsol, corrected for its size, and set against HSE06's band edges, with the energies of the states that are stable or nearly so from a larger supercell of 144 atoms", "program": "VASP 6.6.1 for the supercells and the alignment of the band edges, and our DFT code for the host's permittivities, gap in HSE06 and competing phases, with our own scripts for the search, the relaxations and the size correction", "known_error": "As it's run here, against 16 measured levels of s and p elements on a site (12 in Si or Ge), this method was 0.09 eV off on average, or 7% of the gap (34% at worst), where guessing mid-gap is 31% off. That passed our mark. It gave no value for 2 more. The tests of the method as it's run here weren't blind: the calculation, and our rules for which values count, were refined after results on those cases had been seen, though nothing was fitted to them. Formation energies were checked only for 8 interstitial 3d metals in Si, and were 0.43 eV (16%) from measured ones on average, and mostly too low.", "formation_energies": "They are VASP's, all lowered by 0.04 eV, which is our DFT code's difference from it on single points at a charge of +2, each with its own elements. That is because VASP's PAW files here are lighter."}, "values": {"host_band_gap_in_HSE06_eV": 3.71, "stable_charges": [2, 1, 0], "transition_levels": [{"charges": "+2/+1", "above_valence_band_eV": 2.54, "below_conduction_band_eV": 1.17}, {"charges": "+1/0", "above_valence_band_eV": 2.79, "below_conduction_band_eV": 0.92}], "formation_energy_with_fermi_level_at_valence_band_top_eV": {"+2": -3.17, "+1": -0.63, "0": 2.16, "-1": 6.2, "-2": 10.09}, "formation_energy_with_fermi_level_in_mid_gap_eV": 0.54, "growth_for_these_energies": {"favours_the_defect": "most", "chemical_potentials_from_elements_at_0_K_eV": {"Sb": 0.0, "Y": -2.89}, "in_equilibrium_with": ["the phases into which the crystal would decompose, in its place", "N₂ gas at 1000 K and 1 bar", "elemental Sb", "solid YN from the Materials Project"]}, "unpaired_electrons": {"+2": 0, "+1": 1, "0": 0}, "capture_of_a_carrier": {"charge_before": 1, "captures": "hole", "zero_phonon_line_eV": 2.54, "relaxation_energy_eV": 1.08, "mean_phonon_energy_meV": 58, "huang_rhys_factor": 18.7, "classical_barrier_to_nonradiative_capture_eV": 0.49, "emission_peak_if_radiative_eV": 1.46, "emission_width_at_300_K_eV": 0.66}}, "bader_charges": {"method": "Bader's partition of r²SCAN's density in our DFT code, on VASP's structures and spins, in units of e. They are usually much smaller than formal charges.", "by_the_cell's_charge": {"+2": {"guest": 2.35, "atom_that_it_replaces": 1.93, "nearest_neighbours": [{"element": "N", "count": 4, "mean_charge": -2.04, "in_the_perfect_crystal": -2.27}]}, "+1": {"guest": 1.85, "atom_that_it_replaces": 1.93, "nearest_neighbours": [{"element": "N", "count": 4, "mean_charge": -2.08, "in_the_perfect_crystal": -2.27}]}, "0": {"guest": 1.47, "atom_that_it_replaces": 1.93, "nearest_neighbours": [{"element": "N", "count": 4, "mean_charge": -2.16, "in_the_perfect_crystal": -2.27}]}}}, "second_code": {"method": "Our DFT code repeated the stable states in r²SCAN as single points on VASP's structures and spins, with its own PAW files and its own energies of the elements. It then searched each for a lower electronic state, with the spin free and the atoms held. The structures, the band edges, any change in a larger supercell and any hydrogen-like estimate are taken from the first calculation, so those aren't checked.", "levels_above_valence_band": {"(+2/+1)": {"VASP_eV": 2.54, "dft_eV": 2.59, "difference_as_percent_of_the_gap": 1.4}, "(+1/0)": {"VASP_eV": 2.79, "dft_eV": 2.8, "difference_as_percent_of_the_gap": 0.3}}, "formation_energy_from_the_elements_in_mid_gap": {"VASP_eV": 3.47, "dft_eV": 3.43, "difference_as_percent": -1.3}, "search_by_charge": {"+2": "It found no state more than 0.05 eV lower.", "+1": "It found no state more than 0.05 eV lower.", "0": "It found no state more than 0.05 eV lower."}}, "g0w0": {"method": "Our DFT code ran G₀W₀ from r²SCAN, without spin–orbit coupling, on the host's own cell, with a k-mesh of 4×3×4, and on the defect's closed shells, with the supercell's 72 sites and one k-point. A closed shell's quasiparticle gives the level with the atoms held, and our own code corrects that for the cell's size, taking its charge as a point. VASP's energy of the relaxation that follows is added where an electron leaves, and subtracted where one arrives. A level that takes several electrons at once is the mean of its steps. These levels weren't converged in the cell's size or checked against measurements, and a d or f level can depend strongly on the functional from which G₀W₀ starts.", "host's_gap_eV": 4.09, "levels": {"(+2/+1)": {"r²SCAN's_level_as_percent_of_HSE06's_gap": 68, "G₀W₀'s_level_above_its_valence_band_eV": 2.65, "as_percent_of_its_gap": 65, "steps": [{"from_charge": 2, "to_charge": 1, "G₀W₀'s_level_with_the_atoms_held_eV": 3.6, "r²SCAN's_relaxation_energy_eV": 0.96}]}, "(+1/0)": {"r²SCAN's_level_as_percent_of_HSE06's_gap": 75, "G₀W₀'s_level_above_its_valence_band_eV": 2.77, "as_percent_of_its_gap": 68, "steps": [{"from_charge": 0, "to_charge": 1, "G₀W₀'s_level_with_the_atoms_held_eV": 2.02, "r²SCAN's_relaxation_energy_eV": 0.79, "change_in_a_larger_supercell_eV": -0.03}]}}}}, "HSE06": {"method": {"name": "HSE06 supercell at one k-point, with the atoms relaxed from where r²SCAN left them after a search in PBEsol, and corrected for its size, with r²SCAN's changes of energy in a larger supercell of 144 atoms", "program": "Our DFT code, after the semilocal runs in VASP 6.6.1, with our own scripts for the search, the relaxations and the size correction", "known_error": "As it's run here, against 18 measured levels of s and p elements on a site (13 in Si or Ge), this method was 0.08 eV off on average, or 9% of the gap (36% at worst), and mostly too high, where guessing mid-gap is 32% off. That passed our mark. The tests of the method as it's run here weren't blind: the calculation, and our rules for which values count, were refined after results on those cases had been seen, though nothing was fitted to them."}, "values": {"host_band_gap_eV": 3.73, "stable_charges": [2, 1, 0], "transition_levels": [{"charges": "+2/+1", "above_valence_band_eV": 2.62, "below_conduction_band_eV": 1.11}, {"charges": "+1/0", "above_valence_band_eV": 2.73, "below_conduction_band_eV": 1.0}], "capture_of_a_carrier": {"charge_before": 1, "captures": "hole", "zero_phonon_line_eV": 2.62, "relaxation_energy_eV": 1.15, "mean_phonon_energy_meV": 61, "huang_rhys_factor": 19.1, "classical_barrier_to_nonradiative_capture_eV": 0.47, "emission_peak_if_radiative_eV": 1.47, "emission_width_at_300_K_eV": 0.69}}}, "DD-RSH-CAM": {"method": {"name": "DD-RSH-CAM supercell at one k-point, with the atoms relaxed from where r²SCAN left them after a search in PBEsol, and corrected for its size, with r²SCAN's changes of energy in a larger supercell of 144 atoms", "program": "Our DFT code, after the semilocal runs in VASP 6.6.1, with our own scripts for the search, the relaxations and the size correction", "known_error": "As it's run here, against 16 measured levels of s and p elements on a site (13 in Si or Ge), this method was 0.10 eV off on average, or 10% of the gap (42% at worst), and mostly too high, where guessing mid-gap is 31% off. That passed our mark. It gave no value for 2 more. The tests of the method as it's run here weren't blind: the calculation, and our rules for which values count, were refined after results on those cases had been seen, though nothing was fitted to them."}, "values": {"host_band_gap_eV": 4.26, "stable_charges": [2, 1, 0], "transition_levels": [{"charges": "+2/+1", "above_valence_band_eV": 3.12, "below_conduction_band_eV": 1.14}, {"charges": "+1/0", "above_valence_band_eV": 3.28, "below_conduction_band_eV": 0.98}], "capture_of_a_carrier": {"charge_before": 1, "captures": "hole", "zero_phonon_line_eV": 3.12, "relaxation_energy_eV": 1.18, "mean_phonon_energy_meV": 61, "huang_rhys_factor": 19.2, "classical_barrier_to_nonradiative_capture_eV": 0.8, "emission_peak_if_radiative_eV": 1.94, "emission_width_at_300_K_eV": 0.7}}}}, "agreement": "The functionals r²SCAN, HSE06 and DD-RSH-CAM agree that this defect can turn positive (a donor level), and that it is stable at a charge of +2, +1 and 0. A level counts here however deep it is, and needn't dope the crystal. Of the levels that can be compared, (+2/+1) differs most: r²SCAN, HSE06 and DD-RSH-CAM put it 68%, 70% and 73% of the way up their gaps, and differ by 5% of the gap. These results aren't independent: the hybrids start from r²SCAN's structures and spins, or from each other's, and try no other charge, and r²SCAN takes HSE06's band edges.", "formation_energy_from_the_elements_in_mid_gap": {"about": "The guest comes from its element at 0 K, and any atom that it replaces returns to its own, so no compound limits their chemical potentials. The Fermi level is in the middle of HSE06's gap, and each method has its own lowest charge there. The elements have r²SCAN's structures and magnetic orders in each method, but for weak moments and moves worth under 0.05 eV, and any change that r²SCAN found in a larger supercell is added in each. Unless it's noted otherwise, the r²SCAN and rev-vdW-DF2 values are VASP's, shifted by our DFT code's difference from it on single points in r²SCAN. The HSE06 value comes from the same code and supercells as its levels, with no dispersion forces. The rev-vdW-DF2 value comes from single points in VASP on r²SCAN's structures and spins, at each charge within 0.5 eV of the lowest in r²SCAN. HSE06's and rev-vdW-DF2's formation energies haven't been checked against measurements. HSE06's value rests on elemental Y, and a hybrid is poorly suited to a metal with partly filled d bands.", "r²SCAN": {"program": "VASP, shifted towards our DFT code", "charge": 2, "energy_eV": 3.43}, "HSE06": {"program": "our DFT code", "charge": 2, "energy_eV": 3.49, "by_charge_with_fermi_level_at_valence_band_top_eV": {"+2": -0.24, "+1": 2.38, "0": 5.12}}, "rev-vdW-DF2": {"program": "VASP, shifted towards our DFT code", "charge": 2, "energy_eV": 3.59}, "agreement": {"on_the_sign": "they agree", "spread_eV": 0.16, "spread_as_percent_of_the_mean_size": 5}}, "explaining_quantities": {"about": "These are for the first supercell, and the charges that came out stable, except those whose energy is only an estimate. Each functional relaxes from the last one's structure, and stops once it's predicted to gain under 8 meV more (16 in r²SCAN, after its first step), so distances may be a few hundredths of an Å off its own minimum, or still the last one's. One k-point can split bonds that should be equal, by as much as 6% for a soft centre in a narrow gap, and so a splitting of that size doesn't show a real distortion. A guest's move off its site may be false too. Orbitals are Kohn–Sham ones at the supercell's one k-point, which misses the band edges, and count from that functional's own valence-band top with no correction for the cell's charge, so they aren't transition levels. The nearest atoms needn't all be bonded.", "host_band_edges_on_r²SCAN's_structure_with_the_mean_potentials_aligned": {"r²SCAN": {"valence_band_top_eV": 0.0, "conduction_band_bottom_eV": 2.99}, "HSE06": {"valence_band_top_eV": -0.67, "conduction_band_bottom_eV": 3.04}}, "host_static_permittivity_in_r²SCAN_principal_values": [9.7, 9.8, 11.6], "r²SCAN": {"moments_and_shares": "within VASP's atomic spheres", "nearest_atoms_of_the_replaced_atom_Å": {"N": [2.13, 2.13, 2.2, 2.21]}, "by_charge": {"+2": {"nearest_atoms_Å": {"N": [1.94, 1.95, 2.01, 2.01]}, "guest_off_its_site_Å": 0.03, "largest_move_of_a_host_atom_Å": 0.21, "the_cell's_moment_μB": 0, "highest_filled_orbital": {"eV": -0.14, "percent_on_the_guest": 0}, "lowest_empty_orbital": {"eV": 3.02, "percent_on_the_guest": 18}}, "+1": {"nearest_atoms_Å": {"N": [2.01, 2.05, 2.09, 2.1]}, "guest_off_its_site_Å": 0.24, "largest_move_of_a_host_atom_Å": 0.34, "the_cell's_moment_μB": 1, "moment_on_the_guest_μB": 0.12, "highest_filled_orbital": {"eV": 1.69, "percent_on_the_guest": 22}, "lowest_empty_orbital": {"eV": 2.84, "percent_on_the_guest": 21}}, "0": {"nearest_atoms_Å": {"N": [2.08, 2.14, 2.15, 2.16]}, "guest_off_its_site_Å": 0.4, "largest_move_of_a_host_atom_Å": 0.44, "the_cell's_moment_μB": 0, "highest_filled_orbital": {"eV": 1.88, "percent_on_the_guest": 21}, "lowest_empty_orbital": {"eV": 3.8, "percent_on_the_guest": 4}}}}, "HSE06": {"moments_and_shares": "Hirshfeld's and Voronoi's, in our DFT code", "nearest_atoms_of_the_replaced_atom_Å": {"N": [2.12, 2.12, 2.19, 2.21]}, "by_charge": {"+2": {"nearest_atoms_Å": {"N": [1.95, 1.95, 2.0, 2.0]}, "guest_off_its_site_Å": 0.03, "largest_move_of_a_host_atom_Å": 0.21, "the_cell's_moment_μB": 0, "highest_filled_orbital": {"eV": -0.13, "percent_on_the_guest": 0}, "lowest_empty_orbital": {"eV": 3.98, "percent_on_the_guest": 15}}, "+1": {"nearest_atoms_Å": {"N": [2.01, 2.04, 2.07, 2.08]}, "guest_off_its_site_Å": 0.23, "largest_move_of_a_host_atom_Å": 0.34, "the_cell's_moment_μB": 1, "moment_on_the_guest_μB": 0.24, "highest_filled_orbital": {"eV": 2.05, "percent_on_the_guest": 25}, "lowest_empty_orbital": {"eV": 3.77, "percent_on_the_guest": 21}}, "0": {"nearest_atoms_Å": {"N": [2.07, 2.13, 2.14, 2.15]}, "guest_off_its_site_Å": 0.4, "largest_move_of_a_host_atom_Å": 0.45, "the_cell's_moment_μB": 0, "highest_filled_orbital": {"eV": 2.13, "percent_on_the_guest": 23}, "lowest_empty_orbital": {"eV": 4.58, "percent_on_the_guest": 2}}}}, "DD-RSH-CAM": {"moments_and_shares": "Hirshfeld's and Voronoi's, in our DFT code", "nearest_atoms_of_the_replaced_atom_Å": {"N": [2.12, 2.12, 2.19, 2.21]}, "by_charge": {"+2": {"nearest_atoms_Å": {"N": [1.95, 1.95, 2.0, 2.0]}, "guest_off_its_site_Å": 0.03, "largest_move_of_a_host_atom_Å": 0.22, "the_cell's_moment_μB": 0, "highest_filled_orbital": {"eV": -0.13, "percent_on_the_guest": 0}, "lowest_empty_orbital": {"eV": 4.7, "percent_on_the_guest": 12}}, "+1": {"nearest_atoms_Å": {"N": [2.0, 2.04, 2.07, 2.08]}, "guest_off_its_site_Å": 0.23, "largest_move_of_a_host_atom_Å": 0.34, "the_cell's_moment_μB": 1, "moment_on_the_guest_μB": 0.23, "highest_filled_orbital": {"eV": 2.19, "percent_on_the_guest": 25}, "lowest_empty_orbital": {"eV": 4.58, "percent_on_the_guest": 18}}, "0": {"nearest_atoms_Å": {"N": [2.07, 2.12, 2.13, 2.14]}, "guest_off_its_site_Å": 0.39, "largest_move_of_a_host_atom_Å": 0.44, "the_cell's_moment_μB": 0, "highest_filled_orbital": {"eV": 2.32, "percent_on_the_guest": 24}, "lowest_empty_orbital": {"eV": 5.21, "percent_on_the_guest": 2}}}}}, "structure": {"host": {"relaxed_in": "r²SCAN", "relaxed_by": "our DFT code", "cell": {"a": 11.845, "b": 3.271, "c": 5.736, "beta": 118.34}, "sites": [["Y", "2a", 0, 0, 0], ["Al", "2a", 0.2359, 0, 0.8852], ["Al", "2a", 0.4979, 0, 0.4855], ["Al", "2a", 0.7508, 0, 0.414], ["N", "2a", 0.053, 0, 0.6809], ["N", "2a", 0.3036, 0, 0.2896], ["N", "2a", 0.5731, 0, 0.2669], ["N", "2a", 0.7878, 0, 0.784]], "starting_structure": "an ordered model of a disordered alloy, made by putting other elements into a structure from the Materials Project or the Crystallography Open Database and relaxing it with the learned potential PET-OMat"}, "defect_in_r²SCAN": {"supercell_vectors_Å": [[0.0, -9.812, 0.0], [9.133, 0.0, 5.029], [-8.634, -4.906, 5.067]], "the_16_nearest_atoms_from_the_guest_by_charge_Å": {"+2": [["N", 0.16, -1.47, 1.26], ["N", 0.16, 1.48, 1.26], ["N", 1.41, 0.01, -1.43], ["N", -1.74, 0.01, -1.0], ["Al", 3.17, 0.01, -0.49], ["Al", -1.35, -1.6, 2.45], ["Al", -1.35, 1.61, 2.45], ["Al", -1.28, 0.01, -2.98], ["N", 2.89, 0.01, 1.49], ["Al", 1.93, -1.6, 2.09], ["Y", 0.04, -3.26, 0.01], ["Al", 1.92, 1.61, 2.08], ["Y", 0.04, 3.28, 0.0], ["Al", -2.78, -1.68, -0.52], ["Al", -2.79, 1.7, -0.52], ["Al", 1.36, -1.67, -2.58]], "+1": [["N", 0.16, 1.55, 1.27], ["N", 0.21, -1.36, 1.52], ["N", 1.51, 0.28, -1.42], ["N", -1.84, 0.27, -0.96], ["Y", 0.05, -3.02, 0.1], ["Al", -2.76, -1.44, -0.46], ["Al", 1.39, -1.43, -2.48], ["Al", -1.29, 0.22, -2.89], ["Al", 3.19, 0.22, -0.43], ["Al", -1.33, -1.42, 2.57], ["Al", 1.95, -1.42, 2.21], ["N", 2.92, 0.18, 1.57], ["Al", -1.31, 1.76, 2.5], ["Al", 1.9, 1.75, 2.13], ["Al", -2.78, 1.9, -0.45], ["Y", 0.06, 3.41, 0.09]], "0": [["N", 0.17, 1.6, 1.31], ["N", 0.26, -1.3, 1.68], ["N", 1.59, 0.47, -1.37], ["N", -1.91, 0.45, -0.91], ["Y", 0.06, -2.88, 0.19], ["Al", 1.39, -1.26, -2.36], ["Al", -2.73, -1.28, -0.4], ["Al", -1.31, 0.37, -2.8], ["Al", -1.28, -1.32, 2.67], ["Al", 3.2, 0.37, -0.36], ["Al", 1.97, -1.31, 2.32], ["N", 2.94, 0.3, 1.66], ["Al", -1.28, 1.86, 2.56], ["Al", 1.89, 1.85, 2.2], ["Al", -2.79, 2.04, -0.37], ["Al", 1.43, 2.04, -2.42]]}}}, "notes": {"on all the methods": ["Charges from +2 to −2 were calculated, in a supercell of 72 atoms whose images lie 9.8 Å apart. There, at one mean-value k-point, away from Γ, VASP relaxed 67 defect structures with PBEsol, and then, with r²SCAN, the best at each charge that the defect held. A relaxation stops, often at its first step in the second functional, once it is predicted to gain under 4 meV more in the first or 8 meV in the second (16 after its first step), and that gain is counted. One that runs out of steps may have up to 50 meV left. The size correction (after Kumagai and Oba) uses a static permittivity of 9.7 to 11.6 by axis. Of the structures in PBEsol, 32 began from random distortions, at charges of +2, +1, 0 and −1, and three of these came to no usable end. Where PBEsol left other forms near the best there, the lowest few were relaxed in r²SCAN too. Last, seven in PBEsol began from the best structure of a nearby charge. That stage found no clearly lower state that is counted.", "Only the nearest neighbours are listed, so longer bonds may be left out.", "Every value leaves out spin–orbit coupling, which in r²SCAN hardly changes the host's gap.", "The host was relaxed with its symmetry kept. On a coarser k-mesh that both codes took, VASP's gap with the supercell's PAW files differs from our DFT code's in HSE06 by −0.021 eV (−0.6%), and in DD-RSH-CAM by −0.032 eV (−0.8%).", "DD-RSH-CAM's share of exact exchange comes from the electronic permittivity in r²SCAN, and wasn't made self-consistent. Fitted to the screening in the random-phase approximation on r²SCAN's bands, its inverse range is 1.39 Å⁻¹.", "The search can still miss a lower structure. In 91 settled defects of a random sample, twelve further random starting structures at each charge that they held lowered the least energy at some Fermi level by over 0.1 eV in 11, in r²SCAN's first supercell. The median of those falls was 0.4 eV (17% of the gap), and the largest 1.9 eV. Counting unstable charges too, 27 of 424 states fell by over 0.1 eV. This record's values include no such further random structures.", "To scale any error here, 0.1 eV is 2.7% of this crystal's gap in HSE06. The tests and other runs of ours that the methods' notes cite mostly used earlier builds of the programs."], "on r²SCAN": ["Aligned by the mean electrostatic potential, HSE06's valence-band top lies 0.67 eV below r²SCAN's, and its conduction-band bottom 0.05 eV above r²SCAN's, whose gap is 2.99 eV with the supercell's settings. Unless it is said below, a deep level stays put while those edges move, so its depth changes by that edge's shift.", "With r²SCAN, VASP also relaxed the states that are stable or nearly so in a larger supercell, of 144 atoms whose images lie 12.4 Å apart, and corrected them likewise. That changed their energies by −0.03 eV at +2, −0.03 eV at +1 and −0.06 eV at 0. The results include those changes, while the structures and the relaxation that follows a capture are the first cell's. Any other charge takes the change of the nearest one that was repeated. Counting from the valence-band top, the first cell alone gave (+2/+1) at 2.54 eV; (+1/0) at 2.82 eV.", "No negative state was found to be stable in the gap (though the crossing (0/−1) lies only 0.33 eV inside the conduction band).", "At a charge of +2, it has 4 N at 1.94 to 2.01 Å, where Y had 4 N at 2.12 to 2.21 Å. At a charge of +1, with one unpaired electron and 78% of the atoms' spin on three N and one Sb, it has 4 N at 2.01 to 2.10 Å, where Y had 4 N at 2.12 to 2.21 Å. At a charge of 0, it has 4 N at 2.08 to 2.16 Å, where Y had 4 N at 2.12 to 2.21 Å, and lies 0.4 Å off the site.", "At a charge of −2 it or the atoms near it can rearrange, but the best such structure that was found misses being stable by 0.51 eV where it comes nearest: it has 3 N at 2.10 to 2.53 Å, where Y had 4 N at 2.12 to 2.21 Å (of which 1 N is now 2.70 Å away), and lies 0.6 Å off the site, and one N atom has moved 0.9 Å away from the defect's site.", "These energies put the crystal 276 meV per atom above its competing phases of other formulas, so it is taken as level with them, which narrows the chemical potentials' range or fixes them.", "At a charge of +1 the defect can capture a hole from the valence-band top, which frees 2.54 eV. The atoms then move, by 3.0 amu^½ Å in mass-weighted distance, and give 1.08 eV to phonons, so the emission peaks at 1.46 eV. Of that relaxation, 0.18 eV is the correction for the cell's size, mostly for the ions' polarisation beyond it. The motion and its forces are only those within the cell. By the forces that set off that motion, the phonons' mean energy is 58 meV, and so the Huang–Rhys factor is 19. That makes the band 0.59 eV wide at half its height in the cold, and 0.66 eV at 300 K. The two states' parabolas cross 0.49 eV up, which is the classical barrier to capture without light. Any error in HSE06's gap passes into these energies. Stiff modes rule the phonons' mean energy, so the Huang–Rhys factor is a lower bound. The hole is taken from its band's edge, though by this method it first traps itself in this crystal, by perhaps 0.18 eV, which would lower the zero-phonon line by as much. In our tests of an earlier version of this method in GaN, emission peaks were 0.15 to 0.9 eV too low, or 4 to 26% of its gap.", "N₂ is taken as no richer than at 1000 K and 1 bar, and all else is at 0 K. With the Fermi level less than 1.59 eV above the valence-band top its energy is below zero, so it would form until it had pushed the Fermi level back. No growth is in equilibrium with so unstable a crystal. ", "HSE06 often makes so wide a gap too narrow, by a few tenths of an eV or, in the widest, by over 2 eV, so levels may lie further from one edge or both than is given, and one just inside the true gap may be missed. The edges' error also passes into the formation energies of charged states, and of those with a shallow or localised carrier.", "The chemical potentials rest on energies at 0 K in r²SCAN, by our DFT code, of the elements, the host and any competing phases, each relaxed within its symmetry and searched for lower magnetic states in small cells. Those phases were picked from lists of known and predicted crystals by earlier calculations and learned potentials' estimates, so one may have been missed. Unmeasured cells that seem to be only the host with a little of the guest weren't counted."], "on HSE06": ["Our DFT code then relaxed the perfect cell and five of the defect's structures in HSE06, on the same lattice. The perfect cell's atoms moved by up to 0.01 Å, which gained 0.02 eV, and the defect's structures were given the same moves beforehand. The valence-band top and the gap of 3.73 eV are HSE06's by our DFT code for the crystal's own cell, whose atoms were relaxed likewise, but on a k-mesh and with its symmetry kept. That widened the gap by 0.02 eV.", "At each structure's end our DFT code searched for a lower electronic state, with the net spin free. The atoms were held in that search, so it can miss a state that is lower only once they have moved. For the states that count it found none more than 0.03 eV lower.", "With r²SCAN, VASP also relaxed the states that are stable or nearly so in a larger supercell, of 144 atoms whose images lie 12.4 Å apart, and corrected them likewise. That changed their energies by −0.03 eV at +2, −0.03 eV at +1 and −0.06 eV at 0. HSE06 wasn't run in that cell, and its energies at those charges are given the same changes. Any other charge takes the change of the nearest one that was repeated.", "As the Fermi level rises through the gap, the defect's charge goes from +2 to +1, then 0. (+2/+1) lies 2.62 eV above the valence-band top and 1.11 eV below the conduction-band bottom. (+1/0) lies 2.73 eV above the valence-band top and 1.00 eV below the conduction-band bottom. No negative state was found to be stable in the gap (though the crossing (0/−1) lies only 0.26 eV inside the conduction band).", "Counting from the valence-band top, the study from r²SCAN's energies, in HSE06's gap of 3.71 eV on r²SCAN's structure, has (+2/+1) at 2.54 eV; (+1/0) at 2.79 eV.", "At a charge of +2, it has 4 N at 1.95 to 2.00 Å, where Y had 4 N at 2.12 to 2.21 Å. At a charge of +1, with one unpaired electron and 69% of the atoms' spin on one Sb and three N, it has 4 N at 2.01 to 2.08 Å, where Y had 4 N at 2.12 to 2.21 Å. At a charge of 0, it has 4 N at 2.07 to 2.15 Å, where Y had 4 N at 2.12 to 2.21 Å, and lies 0.4 Å off the site.", "At a charge of −2 it can rearrange, but the best such structure that was found misses being stable by 0.33 eV where it comes nearest: it has 2 N at 2.09 Å, where Y had 4 N at 2.12 to 2.21 Å (of which 2 N are now 2.56 to 2.73 Å away), and lies 0.6 Å off the site, and one N atom has moved 1.0 Å away from the defect's site.", "The defect's own relaxation in HSE06 gained 0.01 eV at +2, 0.01 eV at +1, 0.01 eV at 0, 0.02 eV at −1 and 0.03 eV at −2.", "At a charge of +1 the defect can capture a hole from the valence-band top, which frees 2.62 eV. The atoms then move, by 3.0 amu^½ Å in mass-weighted distance, and give 1.15 eV to phonons, so the emission peaks at 1.47 eV. Of that relaxation, 0.19 eV is the correction for the cell's size, mostly for the ions' polarisation beyond it. The motion and its forces are only those within the cell. By the forces that set off that motion, the phonons' mean energy is 61 meV, and so the Huang–Rhys factor is 19. That makes the band 0.62 eV wide at half its height in the cold, and 0.69 eV at 300 K. The two states' parabolas cross 0.47 eV up, which is the classical barrier to capture without light. Any error in HSE06's gap passes into these energies. Stiff modes rule the phonons' mean energy, so the Huang–Rhys factor is a lower bound. This hybrid's light, as it's calculated here, wasn't checked against measurement.", "The charge +1 is stable by only 0.05 eV, which is within this method's error, so it may not be stable at all. HSE06 often makes so wide a gap too narrow, by a few tenths of an eV or, in the widest, by over 2 eV, so levels may lie further from one edge or both than is given, and one just inside the true gap may be missed."], "on DD-RSH-CAM": ["Our DFT code then relaxed the perfect cell and six of the defect's structures in DD-RSH-CAM, on the same lattice. The perfect cell's atoms moved by up to 0.01 Å, which gained 0.03 eV, and the defect's structures were given the same moves beforehand. The valence-band top and the gap of 4.26 eV are DD-RSH-CAM's by our DFT code for the crystal's own cell, whose atoms were relaxed likewise, but on a k-mesh and with its symmetry kept. That widened the gap by 0.04 eV. DD-RSH-CAM's share of exact exchange falls from 100% at short range to 20% at long range, which is the inverse of the crystal's electronic permittivity, and is half way between at 0.3 Å.", "At each structure's end our DFT code searched for a lower electronic state, with the net spin free. The atoms were held in that search, so it can miss a state that is lower only once they have moved. For the states that count it found none more than 0.03 eV lower.", "With r²SCAN, VASP also relaxed the states that are stable or nearly so in a larger supercell, of 144 atoms whose images lie 12.4 Å apart, and corrected them likewise. That changed their energies by −0.03 eV at +2, −0.03 eV at +1 and −0.06 eV at 0. DD-RSH-CAM wasn't run in that cell, and its energies at those charges are given the same changes. Any other charge takes the change of the nearest one that was repeated.", "As the Fermi level rises through the gap, the defect's charge goes from +2 to +1, then 0. (+2/+1) lies 3.12 eV above the valence-band top and 1.14 eV below the conduction-band bottom. (+1/0) lies 3.28 eV above the valence-band top and 0.98 eV below the conduction-band bottom. No negative state was found to be stable in the gap (though the crossing (0/−2) lies only 0.07 eV inside the conduction band).", "Counting from the valence-band top, the study from r²SCAN's energies, in HSE06's gap of 3.7 eV, has (+2/+1) at 2.54 eV; (+1/0) at 2.79 eV. That puts (+2/+1) 1.17 eV and (+1/0) 0.92 eV below HSE06's conduction-band bottom.", "At a charge of +2, it has 4 N at 1.95 to 2.00 Å, where Y had 4 N at 2.12 to 2.21 Å. At a charge of +1, with one unpaired electron and 69% of the atoms' spin on one Sb and three N, it has 4 N at 2.00 to 2.08 Å, where Y had 4 N at 2.12 to 2.21 Å. At a charge of 0, it has 4 N at 2.07 to 2.14 Å, where Y had 4 N at 2.12 to 2.21 Å, and lies 0.4 Å off the site.", "At a charge of −2 it can rearrange, but the best such structure that was found misses being stable by 0.13 eV where it comes nearest: it has 2 N at 2.08 Å, where Y had 4 N at 2.12 to 2.21 Å (of which 2 N are now 2.57 to 2.76 Å away), and lies 0.6 Å off the site, and one N atom has moved 1.0 Å away from the defect's site.", "The defect's own relaxation in DD-RSH-CAM gained 0.01 eV at +2, 0.02 eV at +1, 0.02 eV at 0, 0.04 eV at −1 and 0.05 eV at −2.", "At a charge of +1 the defect can capture a hole from the valence-band top, which frees 3.12 eV. The atoms then move, by 2.9 amu^½ Å in mass-weighted distance, and give 1.18 eV to phonons, so the emission peaks at 1.94 eV. Of that relaxation, 0.20 eV is the correction for the cell's size, mostly for the ions' polarisation beyond it. The motion and its forces are only those within the cell. By the forces that set off that motion, the phonons' mean energy is 61 meV, and so the Huang–Rhys factor is 19. That makes the band 0.63 eV wide at half its height in the cold, and 0.70 eV at 300 K. The two states' parabolas cross 0.80 eV up, which is the classical barrier to capture without light. Any error in DD-RSH-CAM's gap passes into these energies. Stiff modes rule the phonons' mean energy, so the Huang–Rhys factor is a lower bound. This hybrid's light, as it's calculated here, wasn't checked against measurement.", "The charge +1 is stable by only 0.08 eV, which is within this method's error, so it may not be stable at all."]}, "run_times": ["HSE06 single point, with a search for lower states, in our DFT code, 2 runs (72 atoms): 175 to 219 s each on 8 vCPUs (AMD EPYC, Intel Xeon).", "HSE06 relaxation, with a search for lower states, in our DFT code, 6 runs (72 atoms): 117 to 883 s each on 8 vCPUs (AMD EPYC, Intel Xeon).", "HSE06 band edges of the host in our DFT code (8 atoms): 15 s on 16 vCPUs (AMD EPYC).", "HSE06 relaxation of the host's own cell in our DFT code (8 atoms): 34 s on 8 vCPUs (AMD EPYC).", "HSE06 band edges of the host in our DFT code (8 atoms): 35 s on 8 vCPUs (Intel Xeon).", "DD-RSH-CAM single point, with a search for lower states, in our DFT code, 2 runs (72 atoms): 232 to 261 s each on 8 vCPUs (AMD EPYC, Intel Xeon).", "DD-RSH-CAM relaxation, with a search for lower states, in our DFT code, 7 runs (72 atoms): 179 to 3,257 s each on 8 vCPUs (AMD EPYC, Intel Xeon).", "DD-RSH-CAM band edges of the host in our DFT code (8 atoms): 25 s on 16 vCPUs (AMD EPYC).", "DD-RSH-CAM relaxation of the host's own cell in our DFT code (8 atoms): 42 s on 8 vCPUs (AMD EPYC).", "DD-RSH-CAM band edges of the host in our DFT code (8 atoms): 39 s on 8 vCPUs (AMD EPYC).", "HSE06 single point of a reference in our DFT code, 2 runs (2 atoms): 39 to 66 s each on 8 vCPUs (AMD EPYC, Intel Xeon).", "r²SCAN single point, with a search for lower states, in our DFT code, 4 runs (72 atoms): 29 to 162 s each on 8 vCPUs (AMD EPYC, Intel Xeon).", "r²SCAN single point of a reference in our DFT code, 2 runs (2 atoms): 6 to 10 s each on 8 vCPUs (AMD EPYC, Intel Xeon).", "G₀W₀ of the host in our DFT code (8 atoms): 34 s on 16 vCPUs (Intel Xeon).", "G₀W₀ of a doped supercell in our DFT code, 2 runs (72 atoms): 258 to 261 s each on 16 vCPUs (Intel Xeon)."]}